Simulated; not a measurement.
{"formula": "BaAl2Sb2O7", "space_group": "R32", "property": "spin–orbit splittings at the band edges", "method": {"name": "r²SCAN with spin–orbit coupling", "program": "dft", "known_error": "In our tests on 11 semiconductors with no atom heavier than tellurium, r²SCAN's split-off energies were typically 5% under the measured ones (in Carrier and Wei, arXiv:cond-mat/0403409), while its gaps are usually too narrow, and its spin splittings have had only one test against measurement (Sakano et al., arXiv:1205.3005)."}, "notes": ["The bands, and so the gap, were made self-consistent with spin–orbit coupling, with no atom moved.", "Coordinates of k are in the reciprocal axes of the conventional cell.", "The remaining notes are on the crystal's structure and ground state.", "The gap in r²SCAN is typically 20 to 30% too narrow, by our tests."], "values": {"r²SCAN_gap_without_the_coupling_eV": 3.78, "r²SCAN_gap_with_the_coupling_eV": 3.77, "valence_top_at": "Γ", "conduction_bottom_at": "near k = (0.33, 0.35, 0.23)", "valence_spin_splitting_meV": 0, "valence_spin_splitting_coefficient_α_eV_Å": "under 0.05", "conduction_spin_splitting_meV": 9}, "structure": {"cell": {"a": 5.46, "c": 24.023}, "sites": [["Ba", "3a", 0, 0, 0], ["Al", "6c", 0, 0, 0.4286], ["Sb", "6c", 0, 0, 0.2205], ["O", "3b", 0, 0, 0.5], ["O", "18f", -0.0001, 0.5901, 0.0691]], "relaxed_in": "r²SCAN", "starting_structure": "a calculated one from the Materials Project"}, "ground_state": {"method": "r²SCAN", "program": "dft", "energy_above_hull_meV_per_atom": 1, "magnetic_order": "none"}, "notes_on_the_results": {"notes": ["Without the coupling, neither edge is a threefold level that lies clear of the other bands, so no split-off energy is given.", "Spins at the valence edge: the band's two branches lie within 1 meV of each other. Near Γ they have no splitting that is linear in k, or one with a coefficient under 0.05 eV Å.", "Spins at the conduction edge: the band's two branches lie 8.5 meV apart. The edge is a valley away from the k-points at which time reversal makes them meet, so it has no Rashba coefficient."]}, "run_times": {"this_property": ["r²SCAN+SOC single point with band energies (12 atoms, 49 k-points, with a search for the band edges): 87 s on 16 vCPUs (AMD EPYC)."]}}